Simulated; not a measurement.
{"material": "Fd-3m LiZn(100) on I4₁/amd Mo₂N(001)", "family": "joints between two conductors", "design": {"substrate": "Mo2N", "film": "LiZn", "fit": 1}, "method": "One abrupt interface between two stoichiometric slabs in vacuum, at 0 K, with the film strained to the substrate. Indices are on the axes of each space group's standard setting. Each crystal was relaxed beforehand in r²SCAN+rVV10 in VASP. The learned potential PET-MAD ranked its faces and endings, and with D3 chose the arrangement, and but for magnetic metals and some other magnets set the film's thinning and inner displacements and each slab's far face, which DFT holds as they are. r²SCAN+rVV10 in our DFT code (PAW, 480 eV, dipole correction) relaxed up to 6 Å on each side of the interface, and the same atoms of each slab alone, for up to three pairs of endings. The values are those of the pair with the highest work of separation less the cost of its two cuts, which is the potential's less what the bare slabs gain in DFT.", "check_against_measurements": {"summary": "The works were compared with published values for 30 pairs. The 6 pairs of solid elements, whose values rest on estimated surface energies, were 0.27 J/m² off (root mean square), but the 24 of a metal on a carbide, nitride or boride, mostly measured as liquid drops and then raised by 28% (the median by which the solid metals' calculated surface energies exceed their liquids' measured surface tensions), were 1.3 J/m² too high on average, and their differences hardly beat predicting none (1.15 against 1.26 J/m²). The work functions of 41 faces, nearly all of elements, were 0.31 eV off, and 0.11 eV too low on average. Works between other compounds, and the distance, are unchecked. About a fifth of the library was added after this comparison: most of its magnets, ordered alloys and semimetals, every crystal of over 24 atoms, and those with Pr, Nd or a noble gas.", "properties": {"work of separation": {"bar": "missed, with an error in a change of 1.18 J/m², against a bar of 0.45 and 1.44 for predicting no change", "least_change_taken_as_resolved": "1.45 J/m²"}, "contact potential": {"bar": "missed, with an error in a change of 0.41 eV, against a bar of 0.30 and 0.82 for predicting no change", "least_change_taken_as_resolved": "0.45 eV"}}}, "warnings": ["Nothing tests how far the two crystals would react in time, or whether this interface could be grown. Other faces, endings or oxygen contents can give very different values."], "substrate": {"formula": "Mo2N", "space_group": "I4_1/amd", "lattice_lengths_A": [4.255, 4.255, 7.913], "face": "(001)", "cells_in_the_ending": 1, "outer_planes_before_relaxing": "Mo₂N, Mo₂N at 2.1 Å", "on_the_relaxed_bare_face": "each element's outermost atom lies at a depth of 0.0 Å for N and 0.3 Å for Mo", "bare_work_function_eV": 3.76}, "film": {"formula": "LiZn", "space_group": "Fd-3m", "lattice_lengths_A": [6.076, 6.076, 6.076], "face": "(100)", "cells_in_the_ending": 1, "outer_planes_before_relaxing": "LiZn, LiZn at 1.5 Å", "on_the_relaxed_bare_face": "each element's outermost atom lies at a depth of 0.0 Å for Li and 0.5 Å for Zn", "note": "The lattice lengths are the unstrained crystal's, and the bare levels the strained film's.", "bare_work_function_eV": 3.38}, "fit": "1 cell of LiZn(100) on 1 of Mo₂N(001), with [01-1] along [100], in 18.1 Å² and 34 atoms; the film is strained by −1.0% and −1.0% in the plane and +1.5% along its normal", "values": {"work_of_separation_J_per_m2": 3.15, "shortest_distance_across_A": 1.91, "contact_potential_eV": -0.37}, "standard_errors": {}, "definitions": {"work_of_separation_J_per_m2": "The energy to part the interface into two relaxed slabs, with the film still strained.", "shortest_distance_across_A": "The shortest distance between an atom of the substrate and one of the film.", "contact_potential_eV": "The film's work function less the substrate's, on the bare faces that join."}, "search": ["the learned potential PET-MAD, with D3's dispersion, relaxed 32 placings, and has a work of separation of 3.45 J/m² for this one", "Mo₂N ends, before relaxing and in one cell of its face, in Mo₂N, Mo₂N at 2.1 Å", "LiZn ends, before relaxing and in one cell of its face, in LiZn, LiZn at 1.5 Å"], "other_endings": [], "bonding": "shortest distance across 1.91 Å (Li–N, the film's atom first); contacts within 1.17 times their covalent radii and 0.7 Å of both atoms' shortest: Li–N 5.5 per nm² at 1.91 Å, Zn–Mo 22.1 per nm² at 2.80 Å", "structure": {"cell_A": [[4.255, 0.0, 0.0], [0.0, 4.255, 0.0], [0.0, 0.0, 35.84]], "symbols": "Mo N Mo Mo N Mo Mo N Mo Mo N Mo Mo N Mo Mo N Mo Li Zn Li Zn Li Zn Li Zn Li Zn Li Zn Li Zn Li Zn", "substrate_atoms": 18, "positions_from_the_learned_potential_A": [[2.1, 2.26, 6.84], [4.23, 2.05, 6.55], [4.24, 4.22, 6.89], [2.1, 0.01, 8.6], [2.09, 2.11, 8.84], [4.23, 2.08, 8.72], [4.22, 0.02, 10.64], [2.08, 0.0, 10.73], [2.14, 2.13, 10.91], [4.24, 2.13, 12.52], [0.08, 4.25, 12.74], [2.19, 4.25, 12.79], [2.18, 2.13, 14.74], [0.06, 2.13, 14.58], [0.05, 4.25, 14.85], [2.18, 4.25, 16.65], [2.16, 2.12, 16.77], [0.04, 2.12, 16.62], [2.17, 4.25, 29.29], [0.04, 2.12, 28.85], [0.05, 4.25, 27.43], [2.17, 2.12, 27.52], [0.05, 2.12, 25.9], [2.17, 4.25, 25.98], [2.17, 2.12, 24.45], [0.05, 4.25, 24.44], [2.17, 4.25, 22.95], [0.05, 2.12, 22.95], [0.04, 4.25, 21.45], [2.17, 2.12, 21.46], [0.05, 2.12, 19.95], [2.17, 4.25, 19.93], [2.18, 2.13, 18.62], [0.04, 4.25, 18.4]], "relaxed_positions_A": [[2.1, 2.26, 6.84], [4.23, 2.05, 6.55], [4.24, 4.22, 6.89], [2.1, 0.01, 8.6], [2.09, 2.11, 8.84], [4.23, 2.08, 8.72], [4.22, 0.02, 10.64], [2.08, 0.0, 10.73], [2.14, 2.13, 10.91], [4.25, 2.12, 12.55], [0.02, 4.25, 12.74], [2.14, 4.25, 12.81], [2.13, 2.12, 14.69], [0.01, 2.12, 14.61], [0.03, 4.25, 14.86], [2.15, 4.25, 16.66], [2.15, 2.12, 16.73], [0.03, 2.12, 16.67], [2.16, 4.24, 29.45], [0.02, 2.12, 29.01], [0.03, 4.24, 27.59], [2.15, 2.12, 27.68], [0.03, 2.12, 26.06], [2.16, 4.25, 26.14], [2.16, 2.12, 24.62], [0.03, 4.25, 24.61], [2.16, 4.25, 23.1], [0.03, 2.12, 23.08], [0.03, 4.25, 21.59], [2.16, 2.12, 21.58], [0.03, 2.12, 20.08], [2.15, 4.25, 20.02], [2.16, 2.12, 18.63], [0.03, 4.25, 18.48]], "largest_force_eV_per_A": 0.076}, "run_times": ["structure search with the learned potential PET-MAD and D3 (34 atoms): 83 s on 16 vCPUs (AMD EPYC).", "r²SCAN+rVV10 relaxation of a slab in our DFT code, 3 runs (16 to 34 atoms): 19 to 87 s each on 16 vCPUs (AMD EPYC, Intel Xeon).", "r²SCAN+rVV10 single point of a slab in our DFT code, 3 runs (16 to 34 atoms): 14 to 46 s each on 16 vCPUs (AMD EPYC)."]}